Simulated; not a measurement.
{"series": "A free film of a compound in the phase rutile (P4₂/mnm) with (101) faces, 7 layers of cations thick, at its crystal's own lattice, bare", "what_changes": "the compound", "about": "These values are gathered from the members' own records, and the series may have further members that aren't given here. A pair of members is compared in the methods that have both. The methods disagree on it if two put it in opposite orders, each by more than any stated margin, and it's otherwise too close to tell if one is within that margin. Signs are counted likewise. A percentage is null where the mean size is within the margin. Agreement between methods doesn't show that they're right.", "quantities": [{"quantity": "the mean surface energy of its two faces, in J/m²", "methods_and_checks": ["Single points, in VASP unless another code is named, on r²SCAN+rVV10 structures that the learned potential PET-MAD searched, at 0 K with static nuclei. One-shot HSE06 is HSE06's energy and levels on r²SCAN+rVV10's orbitals, without self-consistency. r²SCAN+rVV10's bare surface energies, as means over Wulff shapes, against 17 measured on oxides, nearly all by calorimetry on powders: 28% off on average (our mark is 25%), and 7 are too large in size; the changes between them are 79% off (mark 50%), and 37 of 49 go the right way. This missed our marks. The measurements disagree too: monoclinic ZrO2 has 3.45 J/m² by its heat of solution (Radha et al., 2009), and 1.93 by that of adsorbing water (Drazin and Castro, 2015). r²SCAN+rVV10's shifts of the outer atoms, against 18 from diffraction on TiO2, Al2O3, MgO and ZnO: 64% off on average (our mark is 40%), and 12 are too large in size; 16 of 18 have the right sign. This missed our marks. A search with twice the effort, from another seed, found a lower form, by over 0.02 J/m², in 0 of 40 bare films that keep their phase. The largest gain was 0.00 J/m², or 0% of their mean surface energy. The records give the forms so found, but a film with no such start may have missed as much."], "members": [{"member": "TiO2", "r²SCAN+rVV10": 1.487, "r²SCAN": 1.264, "PBEsol": 1.153, "LDA": 1.387, "one-shot HSE06": 1.133}, {"member": "SnO2", "r²SCAN+rVV10": 1.932, "r²SCAN": 1.723, "PBEsol": 1.556, "LDA": 1.801, "one-shot HSE06": 1.64}, {"member": "GeO2", "r²SCAN+rVV10": 2.065, "r²SCAN": 1.792, "PBEsol": 1.608, "LDA": 1.943, "one-shot HSE06": 1.601}], "agreement": {"margin": 0.02, "all methods": {"on_each_member's_sign": {"agree": 3, "disagree": 0}, "on_each_pair's_order": {"agree": 2, "disagree": 1}}, "r²SCAN against r²SCAN+rVV10": {"on_each_member's_sign": {"agree": 3, "disagree": 0}, "on_each_pair's_order": {"agree": 3, "disagree": 0}, "mean_difference": -0.235, "mean_absolute_difference_as_percent_of_the_mean_size": 12.9, "mean_absolute_difference_in_changes_between_members_as_percent_of_their_mean_size": 11.1}, "PBEsol against r²SCAN+rVV10": {"on_each_member's_sign": {"agree": 3, "disagree": 0}, "on_each_pair's_order": {"agree": 3, "disagree": 0}, "mean_difference": -0.389, "mean_absolute_difference_as_percent_of_the_mean_size": 21.3, "mean_absolute_difference_in_changes_between_members_as_percent_of_their_mean_size": 21.3}, "LDA against r²SCAN+rVV10": {"on_each_member's_sign": {"agree": 3, "disagree": 0}, "on_each_pair's_order": {"agree": 3, "disagree": 0}, "mean_difference": -0.118, "mean_absolute_difference_as_percent_of_the_mean_size": 6.4, "mean_absolute_difference_in_changes_between_members_as_percent_of_their_mean_size": 5.4}, "one-shot HSE06 against r²SCAN+rVV10": {"on_each_member's_sign": {"agree": 3, "disagree": 0}, "on_each_pair's_order": {"agree": 2, "disagree": 1}, "mean_difference": -0.37, "mean_absolute_difference_as_percent_of_the_mean_size": 20.2, "mean_absolute_difference_in_changes_between_members_as_percent_of_their_mean_size": 29.8}}}, {"quantity": "the film's energy over the compound's usual crystal, in meV per cation", "methods_and_checks": ["Single points, in VASP unless another code is named, on r²SCAN+rVV10 structures that the learned potential PET-MAD searched, at 0 K with static nuclei. One-shot HSE06 is HSE06's energy and levels on r²SCAN+rVV10's orbitals, without self-consistency. r²SCAN+rVV10's bare surface energies, as means over Wulff shapes, against 17 measured on oxides, nearly all by calorimetry on powders: 28% off on average (our mark is 25%), and 7 are too large in size; the changes between them are 79% off (mark 50%), and 37 of 49 go the right way. This missed our marks. The measurements disagree too: monoclinic ZrO2 has 3.45 J/m² by its heat of solution (Radha et al., 2009), and 1.93 by that of adsorbing water (Drazin and Castro, 2015). r²SCAN+rVV10's shifts of the outer atoms, against 18 from diffraction on TiO2, Al2O3, MgO and ZnO: 64% off on average (our mark is 40%), and 12 are too large in size; 16 of 18 have the right sign. This missed our marks. A search with twice the effort, from another seed, found a lower form, by over 0.02 J/m², in 0 of 40 bare films that keep their phase. The largest gain was 0.00 J/m², or 0% of their mean surface energy. The records give the forms so found, but a film with no such start may have missed as much."], "members": [{"member": "TiO2", "r²SCAN+rVV10": 331.4, "r²SCAN": 281.6, "PBEsol": 256.9, "LDA": 309.1, "one-shot HSE06": 252.5}, {"member": "SnO2", "r²SCAN+rVV10": 468.4, "r²SCAN": 417.6, "PBEsol": 377.2, "LDA": 436.6, "one-shot HSE06": 397.6}, {"member": "GeO2", "r²SCAN+rVV10": 426.6, "r²SCAN": 370.1, "PBEsol": 332.1, "LDA": 401.4, "one-shot HSE06": 330.7}], "agreement": {"margin": 3.0, "all methods": {"on_each_member's_sign": {"agree": 3, "disagree": 0}, "on_each_pair's_order": {"agree": 3, "disagree": 0}}, "r²SCAN against r²SCAN+rVV10": {"on_each_member's_sign": {"agree": 3, "disagree": 0}, "on_each_pair's_order": {"agree": 3, "disagree": 0}, "mean_difference": -52.4, "mean_absolute_difference_as_percent_of_the_mean_size": 12.8, "mean_absolute_difference_in_changes_between_members_as_percent_of_their_mean_size": 4.9}, "PBEsol against r²SCAN+rVV10": {"on_each_member's_sign": {"agree": 3, "disagree": 0}, "on_each_pair's_order": {"agree": 3, "disagree": 0}, "mean_difference": -86.7, "mean_absolute_difference_as_percent_of_the_mean_size": 21.2, "mean_absolute_difference_in_changes_between_members_as_percent_of_their_mean_size": 14.6}, "LDA against r²SCAN+rVV10": {"on_each_member's_sign": {"agree": 3, "disagree": 0}, "on_each_pair's_order": {"agree": 3, "disagree": 0}, "mean_difference": -26.4, "mean_absolute_difference_as_percent_of_the_mean_size": 6.5, "mean_absolute_difference_in_changes_between_members_as_percent_of_their_mean_size": 6.9}, "one-shot HSE06 against r²SCAN+rVV10": {"on_each_member's_sign": {"agree": 3, "disagree": 0}, "on_each_pair's_order": {"agree": 3, "disagree": 0}, "mean_difference": -81.9, "mean_absolute_difference_as_percent_of_the_mean_size": 20.0, "mean_absolute_difference_in_changes_between_members_as_percent_of_their_mean_size": 18.3}}}, {"quantity": "the film's gap, in eV", "methods_and_checks": ["Single points, in VASP unless another code is named, on r²SCAN+rVV10 structures that the learned potential PET-MAD searched, at 0 K with static nuclei. One-shot HSE06 is HSE06's energy and levels on r²SCAN+rVV10's orbitals, without self-consistency. The crystals' ionisation energies in HSE06, one-shot or self-consistent, against 9 from photoemission on oxides and GaN: 7% off on average (our mark is 10%), and 3 are too large in size; the changes between them are 71% off (mark 50%), and 24 of 27 go the right way. This missed our marks. A search with twice the effort, from another seed, found a lower form, by over 0.02 J/m², in 0 of 40 bare films that keep their phase. The largest gain was 0.00 J/m², or 0% of their mean surface energy. The records give the forms so found, but a film with no such start may have missed as much. One-shot gaps are wider than self-consistent ones by 10% in TiO2, 32% in CeO2, and within 5% of them in our other compounds that had both."], "members": [{"member": "TiO2", "r²SCAN+rVV10": 2.33, "one-shot HSE06": 3.93}, {"member": "SnO2", "r²SCAN+rVV10": 1.35, "one-shot HSE06": 2.39}, {"member": "GeO2", "r²SCAN+rVV10": 2.25, "one-shot HSE06": 3.48}], "agreement": {"margin": 0.05, "one-shot HSE06 against r²SCAN+rVV10": {"on_each_member's_sign": {"agree": 3, "disagree": 0}, "on_each_pair's_order": {"agree": 3, "disagree": 0}, "mean_difference": 1.29, "mean_absolute_difference_as_percent_of_the_mean_size": 65.3, "mean_absolute_difference_in_changes_between_members_as_percent_of_their_mean_size": 57.1}}}, {"quantity": "the crystal's ionisation energy through the film's faces, as their mean, in eV", "methods_and_checks": ["Single points, in VASP unless another code is named, on r²SCAN+rVV10 structures that the learned potential PET-MAD searched, at 0 K with static nuclei. One-shot HSE06 is HSE06's energy and levels on r²SCAN+rVV10's orbitals, without self-consistency. The crystals' ionisation energies in HSE06, one-shot or self-consistent, against 9 from photoemission on oxides and GaN: 7% off on average (our mark is 10%), and 3 are too large in size; the changes between them are 71% off (mark 50%), and 24 of 27 go the right way. This missed our marks. A search with twice the effort, from another seed, found a lower form, by over 0.02 J/m², in 0 of 40 bare films that keep their phase. The largest gain was 0.00 J/m², or 0% of their mean surface energy. The records give the forms so found, but a film with no such start may have missed as much. One-shot gaps are wider than self-consistent ones by 10% in TiO2, 32% in CeO2, and within 5% of them in our other compounds that had both."], "members": [{"member": "TiO2", "r²SCAN+rVV10": 6.88, "one-shot HSE06": 7.57}, {"member": "SnO2", "r²SCAN+rVV10": 7.79, "one-shot HSE06": 8.66}, {"member": "GeO2", "r²SCAN+rVV10": 7.75, "one-shot HSE06": 8.63}], "agreement": {"margin": 0.05, "one-shot HSE06 against r²SCAN+rVV10": {"on_each_member's_sign": {"agree": 3, "disagree": 0}, "on_each_pair's_order": {"agree": 2, "disagree": 0, "too_close_to_tell": 1}, "mean_difference": 0.813, "mean_absolute_difference_as_percent_of_the_mean_size": 10.9, "mean_absolute_difference_in_changes_between_members_as_percent_of_their_mean_size": 20.9}}}, {"quantity": "the mean surface stress, in N/m", "methods_and_checks": ["Single points, in VASP unless another code is named, on r²SCAN+rVV10 structures that the learned potential PET-MAD searched, at 0 K with static nuclei. One-shot HSE06 is HSE06's energy and levels on r²SCAN+rVV10's orbitals, without self-consistency. It hasn't been checked against measurements. A search with twice the effort, from another seed, found a lower form, by over 0.02 J/m², in 0 of 40 bare films that keep their phase. The largest gain was 0.00 J/m², or 0% of their mean surface energy. The records give the forms so found, but a film with no such start may have missed as much."], "members": [{"member": "TiO2", "r²SCAN+rVV10": 0.39}, {"member": "SnO2", "r²SCAN+rVV10": 3.06}, {"member": "GeO2", "r²SCAN+rVV10": 0.79}]}]}